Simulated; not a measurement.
{"formula": "Ca4Bi2S", "space_group": "I4/mmm", "property": "refractive index and optical absorption", "method": {"name": "r²SCAN+rVV10 by independent particles, moved to HSE06's gap, without excitons, local fields, phonons or spin–orbit coupling", "program": "dft", "known_error": "In our test on PbTe, whose gap spin–orbit coupling nearly closes, this method falsely made it a solar cell of 28% efficiency."}, "notes": ["If p, d or f levels of Bi form a band edge, spin–orbit coupling mixes them, which can shrink the spread between polarisations.", "The onsets share the error of HSE06's gap. In our tests on 56 compounds of Tl, Pb or Bi, HSE06 without spin–orbit coupling missed the measured gap by 0.5 eV on average, and was usually too wide.", "The remaining notes are on the crystal's structure and ground state.", "Without spin–orbit coupling, the gap in r²SCAN+rVV10 of a compound of Pb, Bi or Po can be far wider than the real one, as it is in PbTe and Bi₂Te₃.", "With spin–orbit coupling a gap in r²SCAN+rVV10 is usually too narrow, so it needn't be nearer the real one than the gap without."], "caution": "Some of these results are doubtful; see the notes after them.", "values": {"refractive_index_at_long_wavelengths": 3.17, "electronic_permittivity": 10.0, "refractive_index_at_589_nm": 3.79, "refractive_index_at_589_nm_by_polarisation": {"across c": 3.77, "along c": 3.86}, "birefringence_at_long_wavelengths": 0.202, "birefringence_at_589_nm": 0.096, "abbe_number": null, "onset_of_direct_absorption_at_1_per_μm_eV": 1.35, "onset_above_band_gap_eV": 0.23, "onset_of_direct_absorption_at_10_per_μm_eV": 1.68, "direct_absorption_at_589_nm_per_μm": 23, "efficiency_of_an_ideal_solar_cell_0.5_μm_thick_by_direct_absorption_percent": 27.8}, "structure": {"cell": {"a": 5.158, "c": 16.566}, "sites": [["Ca", "4c", 0, 0.5, 0], ["Ca", "4e", 0, 0, 0.1738], ["Bi", "4e", 0, 0, 0.3641], ["S", "2a", 0, 0, 0]], "relaxed_in": "r²SCAN+rVV10", "starting_structure": "a calculated one from the Alexandria database"}, "ground_state": {"method": "r²SCAN+rVV10", "program": "dft", "energy_above_hull_meV_per_atom": 64, "magnetic_order": "none"}, "notes_on_the_results": {"notes": ["Spin–orbit coupling takes much of HSE06's gap, so this spectrum, which lacks it, may be far from the real one.", "Every transition is moved up by 0.02 eV, which makes the least direct gap 1.13 eV, as in HSE06. That is also its band gap.", "The transition across r²SCAN+rVV10's least direct gap, at Γ, is allowed: its Kane energy 2|p|²/m is 1.94 eV, as a mean over polarisations (0.00 across c and 5.8 along c).", "Some polarisation reaches 1 per μm at 1.21 eV, and at 1.37 eV all of them do, a spread of 0.15 eV. By axis, it is first reached at 1.37 eV across c and 1.21 eV along c.", "Up to 8 eV, the mean ε₂, smoothed, has peaks of 13 at 2.8 eV, 14 at 3.4 eV and 12 at 4.0 eV.", "Light of 589 nm lies above the direct gap, so the index there is the real part of a complex one, which we haven't tested and which can change fast with the wavelength. The mean index doesn't rise from 656 nm to 486, where it is 3.89 and 3.74, so it has no Abbe number.", "Sunlight (AM1.5G) offers 43.5 mA/cm² above the band gap of 1.13 eV, of which a film 500 nm thick on a mirror, with no reflection at its front, absorbs 36.4. With only the radiative loss of a perfect absorber with that gap, a film's efficiency would be 27.8%.", "Spin–orbit coupling, which is left out, narrows the least direct gap by 0.49 eV, and may move the onsets by as much. A solar cell's efficiency could be far from this one.", "Spin–orbit coupling may invert these bands, which would make this spectrum's edge false."]}, "run_times": {"this_property": ["HSE06 single point with band energies (7 atoms, 64 k-points, bands at 1 k-point): 16 s on 16 vCPUs (AMD EPYC).", "r²SCAN+rVV10 single point with independent-particle optics, 2 runs (7 atoms, 72 k-points): 21 s (1 k-point for the optics, 32 empty bands) and 94 s (59 empty bands) on 4 vCPUs (AMD EPYC).", "Together these used 12 vCPU-minutes."]}}